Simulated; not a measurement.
{"formula": "C12H30Cl3CoN6", "space_group": "R-3", "property": "lattice thermal conductivity", "of": {"temperature_K": 300}, "method": {"name": "harmonic phonons by finite displacements in r²SCAN+rVV10", "program": "Our DFT code for the forces and phonopy 4.13 for the interpolation, with our own scripts for the force constants and sums", "known_error": "In our tests of r²SCAN, 11 of 136 crystals with a measured structure had an imaginary mode, and in 7 crystals whose lowest mode was at 20i to 73i cm⁻¹, VASP's lay within 9 cm⁻¹ of it."}, "notes": ["The low modes, which move whole molecules or free atoms against one another, weren't tested against measurement.", "The remaining notes are on the crystal's structure and ground state.", "In a crystal of molecules, the gap in r²SCAN+rVV10 was typically 35 to 45% narrower than by G₀W₀ in our tests."], "caution": "The crystal's structure or ground state is in some doubt; see the notes after the results.", "structure": {"cell": {"a": 9.018, "c": 18.615}, "sites": [["N", "18f", 0.1004, 0.2184, 0.9455], ["H", "18f", 0.0171, 0.7544, 0.2568], ["H", "18f", -0.0069, 0.2783, 0.6131], ["H", "18f", 0.0263, 0.8304, 0.691], ["H", "18f", 0.0135, 0.4504, 0.7581], ["H", "18f", 0.0583, 0.1907, 0.8934], ["Co", "3a", 0, 0, 0], ["C", "18f", -0.0081, 0.3792, 0.6451], ["C", "18f", 0.0027, 0.7117, 0.9449], ["Cl", "3b", 0, 0, 0.5], ["Cl", "6c", 0, 0, 0.1961]], "relaxed_in": "r²SCAN+rVV10", "starting_structure": "a measured one from the Crystallography Open Database"}, "values": {"conductivity_W_per_m_K": null}, "ground_state": {"method": "r²SCAN+rVV10", "program": "our DFT code", "energy_above_hull_meV_per_atom": 122, "magnetic_order": "none"}, "notes_on_the_results": {"notes": ["No conductivity was calculated, since the Boltzmann equation needs every phonon to be real.", "There are imaginary modes at 2 of the 4 wavevectors that were calculated. The lowest calculated mode is 20i cm⁻¹ at Γ. It has 93% of its kinetic energy on Cl, and moves the atoms mostly along c. Cl moves furthest. So the crystal would probably distort at 0 K, unless zero-point motion prevents it. Heat can make such a structure stable, which harmonic phonons can't show.", "The remaining notes are on the crystal's structure and ground state.", "The crystal's relaxation moved far from the starting structure.", "Its volume ends 6% larger and its cell's c ends 11% longer than in the measured structure from which it began, which is beyond the usual error."]}, "run_times": {"this_property": ["Our DFT code, r²SCAN+rVV10 single point, 240 runs: from 8 s (52 atoms, 4×4×4 k-mesh) to 44 s (104 atoms, 32 k-points) on 16 vCPUs, summing to 92 min.", "Our DFT code, r²SCAN DFPT permittivity and Born charges with their ground state (52 atoms, 50 k-points, further k-points of its own for the field's response): 19 s on 16 vCPUs (AMD EPYC).", "phonopy, phonon spectrum and thermal properties from given force constants (52 atoms): 18 s on 4 vCPUs (AMD EPYC).", "phonopy, phonon density of states from given force constants (52 atoms): 7 s on 4 vCPUs (AMD EPYC).", "Together these used 25 vCPU-hours."]}}